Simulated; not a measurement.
{"formula": "BaAgAuGeS4", "space_group": "C2", "property": "piezoelectric response", "method": {"name": "r²SCAN+rVV10, from the Berry phases and stresses of strained cells, the Born charges and the vibrations at Γ, at 0 K, with the response to a field in r²SCAN", "program": "dft", "known_error": "In our tests of r²SCAN on three crystals like wurtzite, d₃₃ was 2 to 20% from the measured one, and a soft crystal's coefficients, or those whose electrons' and atoms' parts largely cancel, can be much further off."}, "notes": ["The coefficients are the independent ones of one domain, in Voigt's notation, with x along a and y in the plane of a and b. e is for a held strain, and d for a free crystal. Both change sign in the inverted crystal.", "The values leave out spin–orbit coupling.", "The remaining notes are on the crystal's structure and ground state.", "r²SCAN+rVV10 puts Cu's and Ag's filled d levels too high, so such a compound's gap is typically 0.6 to 1.1 eV too narrow, and can close."], "structure": {"cell": {"a": 9.522, "b": 8.074, "c": 6.59, "beta": 130.75}, "sites": [["Ag", "2a", 0, 0, 0], ["Ba", "2b", 0, 0.3073, 0.5], ["Au", "2a", 0, 0.6407, 0], ["Ge", "2b", 0, 0.8124, 0.5], ["S", "4c", 0.1765, 0.6514, 0.8682], ["S", "4c", 0.1816, 0.9718, 0.486]], "relaxed_in": "r²SCAN+rVV10", "starting_structure": "a calculated one from the Open Quantum Materials Database"}, "values": {"largest_longitudinal_e_C_per_m2": 0.21, "largest_longitudinal_d_pC_per_N": 11.3, "largest_shear_d_pC_per_N": 26.2, "size_of_hydrostatic_d_pC_per_N": 0.3, "largest_longitudinal_g_mV_m_per_N": 98.5, "largest_thickness_coupling_k2_percent": 0.8, "largest_shear_thickness_coupling_k2_percent": 5.2, "largest_clamped_film_e31f_C_per_m2": 0.36, "largest_harvesting_figure_GPa": 1.2, "e_C_per_m2": {"e14": 0.13, "e16": 0.16, "e21": -0.01, "e22": -0.09, "e23": 0.08, "e25": 0.05, "e34": 0.06, "e36": 0.14}, "d_pC_per_N": {"d14": 14.2, "d16": 15.9, "d21": 1.1, "d22": -3.8, "d23": 3.1, "d25": 6.1, "d34": 8.5, "d36": 12.7}, "elastic_constants_GPa": {"C11": 86.6, "C12": 29.3, "C13": 37.6, "C22": 53.7, "C23": 28.1, "C33": 73.2, "C44": 13.5, "C55": 17.1, "C66": 14.0, "C15": -17.9, "C25": -0.9, "C35": -12.4, "C46": -4.1}}, "ground_state": {"method": "r²SCAN+rVV10", "program": "dft", "energy_above_hull_meV_per_atom": 10, "magnetic_order": "none"}, "notes_on_the_results": {"notes": ["The longitudinal e is largest in size along (x, y, z) = (0.65, 0.54, 0.54), at +0.21 C/m². Of that, +0.02 comes from the electrons with the atoms held, and +0.19 from the atoms' shifts, to which the vibration at 396 cm⁻¹ (70% S and 30% Ge, by kinetic energy) gives +0.11.", "A plate's most nearly longitudinal thickness vibration has a coupling k² of up to 0.8%, with the plate's normal along (x, y, z) = (0.61, 0.54, 0.58). Along it, the static permittivity with the cell held is 12.5, and the stiffness against stretching is 47 GPa. A shear thickness vibration's k² is up to 5.2%, with the normal along (x, y, z) = (0.79, 0.00, 0.61). Its motion is along (x, y, z) = (0.00, 1.00, 0.00), with an e of 0.26 C/m² in size and a stiffness at zero field of 9.9 GPa. The static permittivity along that normal is 13.8.", "In a film that its substrate holds in the plane, the transverse coefficient e₃₁,f, which is the charge on its faces for a stretch in the plane, is up to 0.36 C/m² in size, with the film's normal along (x, y, z) = (0.61, 0.51, 0.60). With that normal, e₃₁,f is −0.36 C/m² for a stretch along (x, y, z) = (−0.53, 0.83, −0.18), against −0.13 for one across that. Of the −0.36, 0.00 comes from the electrons with the atoms held, and −0.36 from the atoms' shifts, to which the vibration at 396 cm⁻¹ (70% S and 30% Ge, by kinetic energy) gives −0.19. The harvesting figure e₃₁,f²/ε is up to 1.2 GPa, with the normal along (x, y, z) = (0.61, 0.54, 0.57), where the film's relative permittivity is 12.6.", "In size, the largest longitudinal d is 11.3 pC/N, along (x, y, z) = (0.64, 0.54, 0.54). The largest voltage coefficient g of a plate with electrodes on its faces, which is d over the free crystal's permittivity, both along its normal, is 98.5 mV m/N, along (x, y, z) = (0.60, 0.60, 0.53). The largest shear coefficient of any cut is 26.2 pC/N in size, with the field along (x, y, z) = (0.80, 0.00, 0.61), and the shear in a plane that contains the field. The hydrostatic coefficient, which is the polarisation that an equal pressure on all sides gives, is 0.3 pC/N in size. For a field along the polar axis, in whichever sense gives the larger result, the least of the three principal strain coefficients is −3.8 pC/N."]}, "run_times": {"this_property": ["r²SCAN+rVV10 finite-difference Γ-point phonons with their ground state (8 atoms, 5×5×5 k-mesh): 98 s on 16 vCPUs (AMD EPYC).", "r²SCAN DFPT permittivity and Born charges with their ground state (8 atoms, 5×5×5 k-mesh, further k-points of its own for the field's response): 31 s on 16 vCPUs (AMD EPYC).", "r²SCAN+rVV10 single point with Berry-phase polarisation, 9 runs (8 atoms, 8×8×8 k-mesh): 14 to 44 s each on 16 vCPUs, summing to 3.3 min.", "Together these used 87 vCPU-minutes."]}}